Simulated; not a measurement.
{"formula": "KAcSnO4", "space_group": "I4mm", "property": "Mössbauer parameters", "of": {"nucleus": "119Sn"}, "method": {"name": "r²SCAN", "program": "dft", "known_error": "In our tests its isomer shifts missed 27 measured ones by 0.12 mm/s on average, and its splittings were typically a quarter off, and too large for tin(II)."}, "notes": ["The parameters are for atoms at rest. Velocities are for the γ ray of 23.87 keV. The splitting has the sign of eQVzz, for the excited level's tabulated quadrupole moment Q of −132 mb (Stone, IAEA, INDC(NDS)-0833, 2021).", "The isomer shift is against CaSnO₃ or SnO₂, from the density at the nucleus by a straight line that is fitted to the measured shifts of 27 sites. How well it ranks similar crystals hasn't been tested.", "Spin–orbit coupling is left out, which can move the gradients at and beside Sn. In our tests it moved some heavy elements' by next to nothing, and Bi's in Bi₂Se₃ by over half.", "The remaining notes are on the crystal's structure and ground state.", "The gap in r²SCAN is typically 20 to 30% too narrow, by our tests."], "structure": {"cell": {"a": 4.083, "c": 12.929}, "sites": [["K", "2a", 0, 0, 0], ["Ac", "2a", 0, 0, 0.2944], ["Sn", "2a", 0, 0, 0.6368], ["O", "2a", 0, 0, 0.481], ["O", "2a", 0, 0, 0.8015], ["O", "4b", 0, 0.5, 0.1583]], "relaxed_in": "r²SCAN", "starting_structure": "a calculated one from the Alexandria database"}, "values": {"sites": {"Sn": {"isomer_shift_mm_per_s": 0.17, "quadrupole_splitting_mm_per_s": 0.68, "Vzz_1e21_V_per_m2": -8.16, "asymmetry": 0, "Vzz_axis": "along c (towards a neighbouring O)"}}}, "ground_state": {"method": "r²SCAN", "program": "dft", "energy_above_hull_meV_per_atom": 1, "magnetic_order": "none"}, "notes_on_the_results": {"notes": ["By Löwdin's projections, Sn's valence shell holds 0.79 s and 1.54 p electrons, of which the p orbital along the axis of Vzz holds 0.52 electrons, and the two across it 0.51 each on average. These counts move charge from anions to cations, so they compare only between sites with like neighbours, and to about 0.03 electron. In our tests an imbalance of under 0.2 electron followed the gradient poorly. In a few test crystals an s electron was worth about +3.6 mm/s of shift, and a p electron −0.4."]}, "run_times": {"this_property": ["r²SCAN single point with electric field gradients (7 atoms, 400 k-points): 19 s on 4 vCPUs (Intel Xeon).", "r²SCAN single point (7 atoms, 400 k-points): 22 s on 4 vCPUs (Intel Xeon).", "Together these used 2.7 vCPU-minutes."]}}